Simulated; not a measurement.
{"formula": "LaGaO3", "space_group": "Pnma", "property": "relaxed structure and ground state", "method": {"name": "PBEsol", "program": "VASP 6.6.1", "in_general": "The crystal is relaxed with density functional theory in VASP, a plane-wave PAW code, using PBEsol, a GGA functional, with spin. DFT starts from a learned potential's guess (PET-MAD or PET-OMat) where that lies near the starting structure, and from the starting structure too where the guess goes far. A few collinear magnetic orders are tried wherever a moment survives, and the relaxation keeps the starting symmetry unless such an order lowers it. All this is at 0 K, for perfectly ordered crystals, without zero-point energy, spin–orbit coupling, a Hubbard U or long-range dispersion forces. VASP gives the energies, forces and stresses, and our own optimiser moves the atoms and the cell, with the stress corrected for the finite cutoff."}, "structure": {"cell": {"a": 5.503, "b": 7.774, "c": 5.502}, "sites": [["La", "4c", 0.0291, 0.25, 0.493], ["Ga", "4a", 0, 0, 0], ["O", "4c", -0.0125, 0.25, 0.9257], ["O", "8d", 0.2192, 0.5401, 0.7199]], "relaxed_in": "PBEsol", "starting_structure": "a measured one from the Crystallography Open Database", "before_relaxation": {"space_group": "Pnma", "cell": {"a": 5.49, "b": 7.771, "c": 5.523}, "sites": [["La", "4c", 0.0175, 0.25, 0.4964], ["Ga", "4a", 0, 0, 0], ["O", "4c", 0.005, 0.25, 0.9335], ["O", "8d", 0.219, 0.5371, 0.72]]}}, "values": {"volume_Å3_per_atom": 11.77, "density_g_per_cm3": 7.24, "formation_energy_eV_per_atom": -2.773, "band_gap_eV": 3.65, "least_direct_gap_eV": 3.77, "magnetic_order": "none"}, "measured": ["Measured at an unlisted temperature: a = 5.490 Å, b = 7.771 Å and c = 5.523 Å (Vasylechko et al., Materials Research Bulletin 35, 333, 2000; COD 1526869). The relaxed volume is 0.1% smaller. In the measured cell, the relaxed fractional coordinates put every atom within 0.11 Å of its measured place."], "notes_on_the_results": {"notes": ["Relaxed LaGaO₃: space group Pnma, 20 atoms in the primitive cell, 11.77 Å³ per atom, 7.24 g/cm³", "Neighbours: La has 9 O at 2.39 to 3.01 Å [1 more O at 3.13 Å]. Ga has 6 O (2 at 1.98 and 4 at 1.99 Å) [GaO₆ octahedron]. O1 has 2 Ga at 1.99 Å (156° apart) and 3 La (1 at 2.39, 1 at 2.56 and 1 at 3.01 Å). O2 has 2 Ga at 1.98 and 1.99 Å (157° apart) and 3 La (1 at 2.43, 1 at 2.62 and 1 at 2.78 Å). The shortest La–Ga distance is 3.24 Å, La–La 3.84 Å and Ga–Ga 3.89 Å.", "Formation energy: −2.773 eV per atom, from double hcp La (space group P6_3/mmc), α-Ga (space group Cmce) and O₂ molecules.", "Magnetism: no moments survive from a start with parallel spins.", "Band gap (PBEsol): 3.65 eV, indirect, from the zone-boundary point k = (0.5, 0, 0.5) to Γ. The least direct gap is 3.77 eV, at Γ. Here k is in the reciprocal axes of the conventional cell."]}, "run_times": {"this_calculation": ["VASP, PBEsol single point, 2 runs (20 atoms): 57 s (24 k-points, spin-polarised, light settings) and 83 s (96 k-points) on 32 vCPUs.", "The learned potential PET-OMat, finite-difference Hessian to precondition DFT's relaxation (20 atoms): 13 s on 4 vCPUs (Intel Xeon).", "VASP, PBEsol relaxation (20 atoms, 24 k-points, 8 steps): 4.4 min on 32 vCPUs (Intel Xeon).", "VASP, PBEsol single point with band energies (20 atoms, 36 k-points, bands at 89 k-points): 4.0 min on 32 vCPUs (AMD EPYC).", "Together these used 5.7 vCPU-hours."]}}